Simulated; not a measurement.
{"formula": "La2Ir3CuGe4", "space_group": "P-4m2", "property": "electric field gradients and quadrupole couplings", "method": {"name": "r²SCAN", "program": "dft", "known_error": "These runs use's own PAW data, which differ from the ground state's."}, "notes": ["The gradients are for atoms at rest. Vzz is the tensor's principal value of largest size. A coupling is the size of eQVzz/h, for the isotope's tabulated quadrupole moment Q (Stone, IAEA, INDC(NDS)-0833, 2021). A site's number counts its element's sites in the structure's order.", "Spin–orbit coupling is left out, which can move the gradients at and beside Ir. In our tests it moved some heavy elements' by next to nothing, and Bi's in Bi₂Se₃ by over half."], "caution": "Some of these results are doubtful; see the notes after them.", "structure": {"cell": {"a": 4.323, "c": 10.03}, "sites": [["La", "2g", 0, 0.5, 0.2543], ["Ir", "1a", 0, 0, 0], ["Ir", "2g", 0, 0.5, 0.6255], ["Cu", "1b", 0.5, 0.5, 0], ["Ge", "1c", 0.5, 0.5, 0.5], ["Ge", "1d", 0, 0, 0.5], ["Ge", "2g", 0, 0.5, 0.8711]], "relaxed_in": "r²SCAN", "starting_structure": "a calculated one from the Alexandria database"}, "values": {"sites": {"La": {"Vzz_1e21_V_per_m2": 6.07, "asymmetry": 0.78, "isotope": "139La", "quadrupole_coupling_size_MHz": 30.2, "highest_NQR_line_MHz": 6.06}, "Ir1": {"Vzz_1e21_V_per_m2": -5.08, "asymmetry": 0.0, "Vzz_axis": "along c", "isotope": "191Ir", "quadrupole_coupling_size_MHz": 100, "highest_NQR_line_MHz": 50.1}, "Ir2": {"Vzz_1e21_V_per_m2": 3.22, "asymmetry": 0.39, "Vzz_axis": "at right angles to c", "isotope": "191Ir", "quadrupole_coupling_size_MHz": 63.5, "highest_NQR_line_MHz": 32.5}, "Cu": {"Vzz_1e21_V_per_m2": 3.08, "asymmetry": 0.0, "isotope": "63Cu", "quadrupole_coupling_size_MHz": 16.4, "highest_NQR_line_MHz": 8.19}, "Ge1": {"Vzz_1e21_V_per_m2": -5.55, "asymmetry": 0.0, "isotope": "73Ge", "quadrupole_coupling_size_MHz": 26.3, "highest_NQR_line_MHz": 4.38}, "Ge2": {"Vzz_1e21_V_per_m2": -5.24, "asymmetry": 0.0, "isotope": "73Ge", "quadrupole_coupling_size_MHz": 24.8, "highest_NQR_line_MHz": 4.14}, "Ge3": {"Vzz_1e21_V_per_m2": 4.42, "asymmetry": 0.15, "isotope": "73Ge", "quadrupole_coupling_size_MHz": 20.9, "highest_NQR_line_MHz": 3.48}}}, "ground_state": {"method": "r²SCAN", "program": "dft", "energy_above_hull_meV_per_atom": 45, "magnetic_order": "none"}, "notes_on_the_results": {"notes": ["By Löwdin's projections in the DFT code, Ir1's d orbitals hold 8.13 electrons, and dxy + dx²−y² − (dxz + dyz)/2 − dz² is −0.16, with z along the axis of Vzz; Ir2's d orbitals hold 8.10 electrons, and dxy + dx²−y² − (dxz + dyz)/2 − dz² is +0.03, with z along the axis of Vzz. These counts move charge from anions to cations, so they compare only between sites with like neighbours, and to about 0.03 electron. A positive imbalance makes Vzz more positive, but uneven p orbitals, which aren't counted, often outweigh it.", "The gradient at Ir1 and Ir2 is less sure than the known error says.", "At La, Cu, Ge1, Ge2 and Ge3, a coarser mesh of k-points may change the gradient by up to a quarter, or by 0.04 × 10²¹ V/m² where it is small."]}, "run_times": {"this_property": ["r²SCAN single point with electric field gradients (10 atoms, 2,250 k-points): 2.1 min on 4 vCPUs (Intel Xeon).", "r²SCAN single point with electric field gradients on a coarser k-mesh as a check (10 atoms, 968 k-points): 70 s on 4 vCPUs (Intel Xeon).", "r²SCAN single point (10 atoms, 486 k-points): 58 s on 4 vCPUs (AMD EPYC).", "Together these used 17 vCPU-minutes."]}}